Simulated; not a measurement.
{"formula": "Co3Ir", "space_group": "I4/mmm", "property": "plasma frequency and Fermi velocity", "method": {"name": "r²SCAN", "program": "The DFT code and BoltzTraP2 26.3.1", "known_error": "In our tests on 28 metals, its plasma frequencies missed the measured ones by 13% in the median and were mostly too high, most of all in the magnets Fe and FeSn, at 1.7 and 2.6 times the measured."}, "notes": ["BoltzTraP2 interpolated the bands from 380 irreducible k-points. The sums over the Fermi surface are at 300 K, without spin–orbit coupling. The plasma frequency is Drude's, unscreened. All electrons are taken to have one mean free path λ, which isn't calculated. Correlations that make electrons heavier are left out.", "These are the figures of the magnetic order that is given, and can change much with that order.", "The remaining notes are on the crystal's structure and ground state.", "r²SCAN puts the magnetic metals Cr, Fe and Co too low in energy beside many of their compounds, so one that has been made can seem unstable, most of all where that element is among its competing phases.", "The magnetic orders were compared without spin–orbit coupling, which is strong on Ir, and can change which is lowest.", "r²SCAN can give a metal moments that are too large, or that the real one lacks, and can choose the wrong order."], "caution": "The crystal's structure or ground state is in some doubt; see the notes after the results.", "values": {"plasma_frequency_eV": 6.33, "rms_fermi_velocity_1e5_m_per_s": 5.1, "resistivity_times_mean_free_path_1e-16_ohm_m2": 7.17, "lowest_plasma_frequency_eV": 6.03, "highest_plasma_frequency_eV": 6.48, "resistivity_times_mean_free_path_along_best_axis_1e-16_ohm_m2": 6.85, "resistivity_times_mean_free_path_along_worst_axis_1e-16_ohm_m2": 7.9, "spin_polarisation_of_current_percent": 15}, "structure": {"cell": {"a": 3.649, "c": 7.231}, "sites": [["Co", "2a", 0, 0, 0], ["Co", "4d", 0, 0.5, 0.25], ["Ir", "2b", 0, 0, 0.5]], "relaxed_in": "r²SCAN", "starting_structure": "a calculated one from the Alexandria database"}, "ground_state": {"method": "r²SCAN", "program": "dft", "energy_above_hull_meV_per_atom": 27, "magnetic_order": "ferromagnetic"}, "notes_on_the_results": {"notes": ["The plasma frequency is 6.48 eV in the ab plane and 6.03 along c, with a root mean square of 6.33.", "The resistivity times λ is 6.85 × 10⁻¹⁶ Ω m² in the ab plane and 7.90 along c, with a harmonic mean of 7.17.", "The mean plasma frequency is 4.81 eV for the majority spin and 4.12 eV for the minority spin, which add in squares. In these sums the two spins have 0.14 and 0.57 states per eV and atom, with root-mean-square velocities of 8.70 and 3.70 × 10⁵ m/s. With one relaxation time, the current's spin polarisation is 15%, in favour of the majority spin.", "The remaining notes are on the crystal's structure and ground state.", "Another structure of this formula, one built by analogy with a form of Mn₃Ir, in space group P6_3/mmc, lies 11 meV per atom below the crystal."]}, "run_times": {"this_property": ["r²SCAN single point with band energies, 3 runs (4 atoms, 4,500 k-points, spin-polarised): from 9 s (bands at 153 k-points) to 20 s (bands at 320 k-points) on 16 vCPUs (AMD EPYC), summing to 43 s.", "BoltzTraP2, band interpolation and Boltzmann transport, 2 runs (4 atoms, 10 bands): 15 s (153 irreducible k-points) and 18 s (380 irreducible k-points) on 4 vCPUs (AMD EPYC).", "Together these used 14 vCPU-minutes."]}}